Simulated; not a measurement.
{"formula": "CeAuGe", "space_group": "P6_3mc", "property": "a calculation that gave no result", "of": {"calculation": "harmonic phonons", "settings": {"functional": "r2SCAN", "listed": true, "wide": true}}, "method": {"name": "harmonic phonons, for the crystal as relaxed in r²SCAN", "program": "dft"}, "notes": ["The remaining notes are on the crystal's structure and ground state.", "r²SCAN leaves the 4f electron of trivalent Ce at the Fermi level, which can make an insulator a metal. A partly filled 4f shell has several states in r²SCAN, and a calculation can end in one that is up to 0.1 eV per atom above the lowest.", "r²SCAN can give a metal moments that are too large, or that the real one lacks, and can choose the wrong order."], "caution": "Some of these results are doubtful; see the notes after them.", "structure": {"cell": {"a": 4.47, "c": 8.046}, "sites": [["Ce", "2a", 0, 0, 0], ["Au", "2b", "1/3", "2/3", 0.2355], ["Ge", "2b", "1/3", "2/3", 0.7744]], "relaxed_in": "r²SCAN", "starting_structure": "a measured one from the Crystallography Open Database"}, "ground_state": {"method": "r²SCAN", "program": "dft", "energy_above_hull_meV_per_atom": 0, "magnetic_order": "antiferromagnetic", "kind_of_order_is_decided_in_this_method": false}, "notes_on_the_results": {"notes": ["The spectrum isn't settled, since in the runs for the forces the crystal didn't keep the energy or the gap with which it relaxed.", "The remaining notes are on the crystal's structure and ground state.", "The magnetic order is undecided, since the states that were compared may fill their orbitals differently.", "Spin–orbit coupling takes the ground state's density of states at the Fermi level from 0.08 to 0.22 per eV per atom."]}, "run_times": {"this_calculation": ["r²SCAN single point (12 atoms, 384 k-points, spin-polarised): 13 min on 16 vCPUs (Intel Xeon)."]}}